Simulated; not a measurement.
{"step": "Ir(C2H4)2(acac)* → Ir(C2H4)2* + acac*", "covered_by": "CH3*, 10 in the cell, or 6.2 a nm²", "abbreviations": {"acac": "acetylacetonate, C5H7O2"}, "face": "Ir(111)", "about": "Part of a network of reactions for the thermal atomic layer deposition of Ir on itself. The slab was cut from the crystal at rev-vdW-DF2's lattice (a = 3.859 Å), and is 11.1 Å thick, with its lowest 67% of atoms held. In rev-vdW-DF2's tests of this slab with Cl, CO and an adatom, a finer k-mesh than the energies' moved an energy of adsorption by up to 0.02 eV (1.0%), a wider cell (where the site was the same) by 0.05 eV (2.3%), and more held layers by 0.06 eV (2.9%), where the percentages are of those energies' mean size.", "method": "Plane-wave PAW DFT in our DFT code. rev-vdW-DF2 made the structures and vibrations, from starts that learned potentials proposed, and r²SCAN+rVV10, optB88-vdW and RPBE are single points on those structures. optB88-vdW is close kin to rev-vdW-DF2, so their agreement shows little. RPBE has no dispersion, so it binds large fragments too weakly, to the slab and to each other. A star marks what is adsorbed. Energies are electronic, with no zero-point energy unless they say so. PET-MAD ran with D3 dispersion. The slab is Ir150, with its lowest 100 atoms held, in a cell of 1.61 nm² by 30 Å, with a dipole correction. Its k-mesh is 2×2 shifted for structures and 3×3 shifted for energies, which are extrapolated from a Gaussian smearing of 0.2 eV. Each energy had a search for lower electronic states. rev-vdW-DF2's also tested for a magnet, and the other methods have spin only where it found one. In a bond or a structure the slab's atoms are marked (s) and the layer's (l), and z is from the slab's highest atom under the layer alone. Atoms count as bonded within 1.22 times the sum of their covalent radii plus 0.1 Å, and hollows of different stacking aren't told apart. Wavenumbers are with the slab held still, so by the reduced mass the stretch of a bond to one of its atoms is too low, by up to about half where that atom is much the lighter. The layer is held still too, so the stretch of a heavy atom's bond to one of its light atoms can be several times too low. The layer's copies are spectators, and whatever the equation names is added to them. Every structure has that same count, which stay whole on the slab but are arranged anew, and its energy is taken against the layer alone, as its own search arranged it, which needn't be the lowest way. What is added can squeeze the spectators into the rest of a small cell, which can cost more than on a wide face at this coverage. Only a metal atom that is added, bare or in a complex, may bond to spectators, and not if one of its ligands is their like. Any other bond to one counts as another species, and so as another step. Whether such a layer would form, or last at a process's temperature, isn't tested here. Each reactant and product is at its lowest found, in a cell of its own with the whole layer. But Ir(C2H4)2(acac)* was sought by landing the free molecule, so a lower form may lie behind a barrier. A path may pass through such a form, and the values still count from the given one.", "the_layer_alone_in_rev-vdW-DF2": {"copies_by_their_bonds": {"C to 1 Ir": 10}}, "search": "The learned potential PET-MAD began 32 scans, tried tops in 176 further arrangements of the spectators, and refined the lowest. DFT tried 3 of its lowest paths, and a lower one may exist. Moves between sites, of the spectators too, are taken to be faster than the step.", "known_errors": ["Against 15 barriers of small molecules on Ru, Rh, Ir and NiAl, derived from measurements (three are those of functionals that match molecular beams, one of them RPBE), the mean absolute error was 0.41 eV (46% of the mean size) in rev-vdW-DF2, 0.50 (55%) in r²SCAN+rVV10, 0.35 (39%) in optB88-vdW and 0.16 (18%) in RPBE. On average rev-vdW-DF2 put the 7 from the gas 0.56 eV (77%) too low, the 5 splittings on the surface 0.29 eV (31%) too low and the 3 recombinations 0.28 eV (22%) too high. In rev-vdW-DF2, 29 differences between them of over 0.2 eV (0.87 on average) were 58% off, and 86% had the right sign. So rev-vdW-DF2 missed our pass mark (0.2 eV and 25%, with differences under 50% off and 85% right in sign). RPBE met it. Trends between faces are barely tested. No measured case had a halogen, a precursor or a large ligand, or was on Mo or a silicide.", "In all 26 whole reactions that were checked against tabulated enthalpies (of metal halides, carbonyls and RuO₄), all four methods put the way from the gaseous precursor to the film too far uphill, by a mean 1.6 to 1.9 eV a molecule (47% to 57% of the mean size). Their spread doesn't show this error, and how it's shared among the steps is unknown.", "That check is of clean faces. Among spectators only two values were checked, water's binding among O on Ru and CO's barrier to burning among O on Rh (with 0.44 of a layer, against the measured 0.5), and the mean absolute error was 0.18 eV (20% of the mean size) in rev-vdW-DF2, 0.33 (37%) in r²SCAN+rVV10, 0.18 (21%) in optB88-vdW and 0.27 (30%) in RPBE. These are too few for a pass.", "A lower arrangement may exist. A fragment that is no step's reactant has seldom had such a start.", "Of 161 random states and tops on covered faces, a search twice as long from another seed found one lower by over 0.1 eV for 29 (18%), by 1.12 eV at most, and only a higher one for 25. It found one for 1 of the 2 that had none.", "In 14 random cases with no spin in the narrower cells, VASP's r²SCAN+rVV10 gave the saddles' heights over their two ends within 0.008 eV of this program's on average (1.0% of their mean size), and 0.04 eV at worst."], "outcome": "The top is a saddle that was converged on DFT's forces, with a negative curvature along its mode. DFT relaxations from its two sides gave the structures before and after it. Those could stop at 0.05 eV/Å, so either may be a shelf and no true minimum.", "top_above_the_reactants_eV": {"covered": {"rev-vdW-DF2": 1.41, "r²SCAN+rVV10": 0.89, "optB88-vdW": 1.77, "RPBE": 4.66, "range": "3.77 eV, 173% of their mean size (0.88 eV without RPBE)"}, "clean": {"rev-vdW-DF2": 0.44, "r²SCAN+rVV10": 0.47, "optB88-vdW": 0.46, "RPBE": 0.32}}, "top_above_the_free_molecule_eV": {"covered": {"rev-vdW-DF2": 0.69, "r²SCAN+rVV10": 0.03, "optB88-vdW": 0.79, "RPBE": 5.01, "range": "4.98 eV, 306% of their mean size (0.76 eV without RPBE)", "signs": "too near zero to tell"}, "clean": {"rev-vdW-DF2": -2.04, "r²SCAN+rVV10": -2.59, "optB88-vdW": -2.02, "RPBE": 0.65}}, "rise_of_the_top_from_the_clean_face_eV": {"rev-vdW-DF2": 2.73, "r²SCAN+rVV10": 2.62, "optB88-vdW": 2.82, "RPBE": 4.36, "range": "1.74 eV, 56% of their mean size (0.20 eV without RPBE)", "signs": "agree"}, "rates": {"about": "By transition-state theory, at kT/h over the highest in free energy of the top and the two sides, with no tunnelling, diffusion or count of equivalent paths. Where two fragments meet, a constant is per site, and is to be multiplied by both coverages. The adsorbate's atoms vibrate harmonically on a rigid slab, with imaginary modes and those under 50 cm⁻¹ raised to that, which understates the entropy of what is loosely bound. They leave out the layer's own vibrations and the entropy of its arrangements. The products apart have no energy here, so no rise to them is counted.", "°C": [200, 300, 400], "forward": {"rev-vdW-DF2_zero_point_change_to_the_top_eV": -0.05, "rev-vdW-DF2_prefactor_over_the_top_at_300_°C_per_s": "8.6e+09", "log10_rate_constant_per_s": {"rev-vdW-DF2": [-4.5, -2.0, -0.2], "r²SCAN+rVV10": [1.0, 2.6, 3.6], "optB88-vdW": [-8.4, -5.2, -2.9], "RPBE": [-39.1, -30.6, -24.5], "range": [40.1, 33.2, 28.1], "range_without_RPBE": [9.4, 7.8, 6.5]}}, "from_the_gas": {"about": "Of an ideal gas that is trapped at every collision, and then either leaves or takes this step, on 15 sites a nm². It assumes a free way to where the path begins, which may be a ready hole in the layer, so the real chance may be orders of magnitude lower.", "collisions_per_site_and_s_at_10_Pa": [4300.0, 3900.0, 3600.0], "log10_chance_per_collision_if_the_way_in_is_free": {"rev-vdW-DF2": [-15.8, -14.4, -13.4], "r²SCAN+rVV10": [-8.8, -8.7, -8.5], "optB88-vdW": [-16.9, -15.3, -14.2], "RPBE": [-61.8, -52.4, -45.8], "range": [53.0, 43.7, 37.3], "range_without_RPBE": [8.1, 6.6, 5.7]}}}, "in_rev-vdW-DF2": {"apart": {"Ir(C2H4)2(acac)*": "it lies clear of the slab"}, "along_the_path": {"before": {"eV_against_the_top_on_the_structures_mesh": -0.57, "parting_Ir1–O27_Å": 2.2, "bonded": "Ir to 2 Ir; C to 1 Ir (×2); O to 1 Ir"}, "top": {"eV_against_the_top_on_the_structures_mesh": 0.0, "parting_Ir1–O27_Å": 2.9, "bonded": "Ir to 2 Ir; C to 1 Ir (×2); O to 1 Ir"}, "after": {"eV_against_the_top_on_the_structures_mesh": -0.11, "parting_Ir1–O27_Å": 3.53, "bonded": "Ir to 3 Ir; C to 1 Ir (×2); O to 1 Ir"}}, "at_the_top": {"bonds_to_the_slab_Å": {"Ir1–Ir(s)": [2.61, 2.63], "C18–Ir(s)": [2.23], "O19–Ir(s)": [2.01], "C20–Ir(s)": [2.14]}, "own_bonds_Å": {"Ir1–C2": 2.17, "Ir1–C5": 2.17, "C2–C5": 1.41, "Ir1–C8": 2.12, "Ir1–C11": 2.14, "C8–C11": 1.42, "C14–C18": 1.52, "C18–O19": 1.38, "C18–C20": 1.53, "C20–C22": 1.5, "C22–C23": 1.51, "C22–O27": 1.23}, "bader_charge_e": -0.28, "bader_charges_e": {"Ir1": 0.41, "C2": -0.08, "C5": -0.09, "C8": -0.07, "C11": -0.09, "C14": 0.02, "C18": 0.47, "O19": -0.95, "C20": -0.13, "C22": 0.94, "C23": -0.01, "O27": -1.1}, "work_function_eV": {"the_layer_alone": 4.96, "with_it": 4.44}, "wavenumbers_cm-1": "36i 63 72 98 107 116 137 150 159 173 187 193 215 241 245 253 270 275 287 362 372 384 423 445 448 485 521 586 624 656 696 709 790 795 812 833 853 875 902 921 933 935 975 979 989 998 1017 1096 1115 1130 1177 1177 1191 1217 1261 1317 1337 1399 1402 1413 1419 1423 1433 1467 1477 1640 2889 2920 2941 3000 3005 3026 3028 3032 3042 3052 3091 3106 3113 3125 3153", "to_the_nearest_spectators_Å": ["H7–H(l) 1.76", "H21–H(l) 1.91", "H25–H(l) 1.92"], "structure_Å": "Ir1 0.00 0.00 2.11; C2 -0.57 -1.00 3.95; H3 -0.01 -0.64 4.81; H4 -1.65 -0.93 4.04; C5 0.00 -1.94 3.07; H6 -0.64 -2.62 2.50; H7 1.01 -2.31 3.26; C8 1.68 0.59 3.26; H9 1.91 -0.15 4.03; H10 2.53 0.86 2.63; C11 0.63 1.53 3.47; H12 0.66 2.49 2.96; H13 0.03 1.52 4.38; C14 -4.62 -1.35 3.28; H15 -5.65 -1.00 3.45; H16 -4.61 -2.44 3.29; H17 -4.00 -1.01 4.13; C18 -4.03 -0.77 2.01; O19 -2.72 -1.18 1.90; C20 -4.15 0.76 1.97; H21 -5.21 1.03 2.07; C22 -3.45 1.39 3.14; C23 -4.31 2.24 4.06; H24 -5.15 1.65 4.44; H25 -4.75 3.09 3.51; H26 -3.70 2.62 4.89; O27 -2.29 1.16 3.46; Ir(s) 0.57 -1.28 -0.12; Ir(s) -0.82 1.14 -0.09; Ir(s) -4.89 -1.23 0.00; Ir(s) -2.20 -1.25 -0.04; Ir(s) -3.58 1.21 -0.04; H(l) 2.42 -2.50 2.23; H(l) -6.85 0.07 2.26; H(l) -6.12 3.39 2.20"}}, "notes": ["Ir(C2H4)2(acac)* is bound differently on the clean face (Ir to 3 Ir; C to 1 Ir (×2); O to 1 Ir), so the two faces' values are of unlike states.", "In RPBE the reactant lies above the free molecule at this structure, so barriers and rates from that state mean little there."], "doubts": ["Some of these results are doubtful; see the notes after them."], "notes_on_the_results": {"doubts": ["On PET-MAD 23 of 112 starts of Ir(C2H4)2(acac)* on the clean face broke up, so it may split as it lands. Its state is only the lowest that stayed whole."]}, "run_times": ["a search for a fragment's layers with the learned potential PET-MAD (250 atoms): 11,348 s on 16 vCPUs (AMD EPYC).", "anneals by molecular dynamics, and relaxations with a learned potential, and not DFT (190 atoms): 142 s on one shared H100.", "relaxations with a learned potential, and not DFT (190 atoms): 3 s on one shared H100.", "rev-vdW-DF2 relaxation of a slab in our DFT code, 4 runs (190 atoms): 348 to 913 s each on 16 vCPUs (AMD EPYC, Intel Xeon).", "a run of our DFT code that needed more memory, 2 runs (190 atoms): 370 to 576 s each on 16 vCPUs (AMD EPYC).", "rev-vdW-DF2 single point on a slab in our DFT code, with a search for lower electronic states, 3 runs (190 to 217 atoms): 986 to 1,709 s each on 32 vCPUs (AMD EPYC, Intel Xeon).", "a search for a fragment's poses with the learned potential PET-MAD (177 atoms): 3,212 s on 16 vCPUs (AMD EPYC).", "a search for a step's saddles with the learned potential PET-MAD, 2 runs (177 to 217 atoms): 5,552 to 7,069 s each on 16 vCPUs (AMD EPYC).", "a search for a fragment's poses among spectators with the learned potential PET-MAD (217 atoms): 2,975 s on 16 vCPUs (AMD EPYC).", "rev-vdW-DF2 search for a saddle and its ends in our DFT code, with the learned potential PET-MAD choosing the steps (217 atoms): 2,680 s on 16 vCPUs (AMD EPYC).", "r²SCAN+rVV10 single point on a slab in our DFT code, with a search for lower electronic states (190 atoms): 597 s on 16 vCPUs (AMD EPYC).", "optB88-vdW single point on a slab in our DFT code, with a search for lower electronic states (190 atoms): 308 s on 16 vCPUs (Intel Xeon).", "RPBE single point on a slab in our DFT code, with a search for lower electronic states (190 atoms): 218 s on 16 vCPUs (AMD EPYC).", "rev-vdW-DF2 single point on a slab in our DFT code, with a search for lower electronic states (190 atoms): 106 s on 16 vCPUs (Intel Xeon).", "r²SCAN+rVV10 single point on a slab in our DFT code, with a search for lower electronic states (217 atoms): 500 s on 32 vCPUs (Intel Xeon).", "optB88-vdW single point on a slab in our DFT code, with a search for lower electronic states (217 atoms): 156 s on 32 vCPUs (AMD EPYC).", "RPBE single point on a slab in our DFT code, with a search for lower electronic states (217 atoms): 127 s on 32 vCPUs (AMD EPYC).", "rev-vdW-DF2 force constants of an adsorbate by finite differences in our DFT code, 5 runs (217 atoms): 1,823 to 4,481 s each on 16 vCPUs (AMD EPYC, Intel Xeon)."]}